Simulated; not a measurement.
{"material": "amorphous SiO₂/largely crystalline HfO₂ with an oxide layer of Ra", "family": "dipole layers between amorphous silica and largely crystalline hafnia", "design": {"dopant": "Ra", "codopant": null, "share": 50}, "added_cations_1e14_per_cm2": {"Ra": 7.26}, "method": "Learned potentials made this structure. NEP89 quenched the two films, and PET-MAD relaxed them, and then, with every mass set to 25 u, melted the middle of the stack at 5000 K, held it at 3200 K for 4.5 ps, cooled it to 1400 K in 9 ps and then to 100 K, and relaxed it. r²SCAN at 500 eV (PAW, Γ point, dipole correction) then relaxed it for up to 12 steps, towards 0.12 eV/Å. Atoms tagged 0 stayed where the potentials put them, and those tagged 2 moved as one body. The undoped stacks' and crystalline oxides' values were calculated beforehand in the DFT code, with the same PAW files. A threshold shift is the vacuum step of a blank, which is the same stack with a layer of HfO₂, less this stack's.", "check_against_measurements": "This method missed its check: for six elements, differences between mean shifts were 0.32 V off, where 0.25 was allowed and predicting no change gives 0.44. That supports a large change's direction, and not its size. The other quantities are unchecked. No measured shift was compared for Ra.", "limits": "There is no silicon channel, gate metal or fixed charge, and the layer was put at the interface by hand. The potentials have no explicit long-range electrostatics. PET-MAD's energies favour large dipoles more than r²SCAN's do, so it probably exaggerates differences between layers. The slab's free faces can set its gap. The melt's height is fixed by an assumed volume for each oxide, which the added thickness mostly repeats.", "note": "This is one small glass. Its step scatters from glass to glass by 0.6 to 1.2 V, depending on the layer, so only the mean of many is a prediction. A state's shares are as the DFT code divides it among the atoms, and another division would give other shares.", "zero_of_the_shifts": "The blank only adds HfO₂ to HfO₂, which should shift nothing, yet its vacuum step lies 0.26 ± 0.05 V from that of the stack with no layer, for an unknown cause. So the zero of these shifts is unsure by about that much, and those from the blank were mostly more negative than the measured ones.", "threshold_shift_of_all_cells_V": {"mean": -1.057, "standard_error": 0.083, "cells": 127, "mean_from_the_stack_with_no_layer": -0.793}, "r2SCAN": {"vacuum_step_hafnia_less_silica_eV": -0.608, "slab_gap_eV": 4.011, "highest_filled_state_shares": {"Si": 0.0, "O": 0.93, "Hf": 0.02, "Ra": 0.05}, "lowest_empty_state_shares": {"Si": 0.04, "O": 0.58, "Hf": 0.2, "Ra": 0.18}, "threshold_shift_V": -1.008, "largest_force_left_eV_per_angstrom": 0.137, "dopants": {"Ra": {"effective_coordination_number": 5.76, "oxygen_bond_angstrom": 2.796, "share_of_its_oxygens_on_Si": 0.47, "share_of_its_oxygens_on_Hf": 0.56}}, "Si_O_Si_bridges": 46, "oxygens_on_one_Si": 5, "O_O_bonds": 0}, "structure_from_the_learned_potentials": {"cell_angstrom": [10.5, 10.5, 30.0], "elements": "Si O Si O O O O O O Si O O O O Si Si O Si O Si O O O O Si O Si Si O O Si O O Si Si Si O O O Si O Si O O O Si Si Si Si O O O O O O O O O O O Si Si O O Si O O Si O O O O Hf O O O O O O O O O O O Hf Hf Hf O Hf O O O O O Hf Hf O O Hf O Hf O O O Hf O O O O Hf Hf O O Hf O O O O Hf Hf O O Hf Hf O O Hf O O Hf O O O Hf Hf O O O Hf O Hf O Hf O O O Ra O Ra O Ra Ra O Ra Ra O O O Ra Ra", "tags": "1110101011001010111000011000011000001001101011011110011011100010000111001111212221121112122211122121222212112221222121112112111221111221122122221111111111111111", "positions_angstrom": [[6.776, 0.44, 11.468], [0.048, 0.593, 10.393], [3.812, 6.152, 12.512], [9.895, 1.526, 6.345], [7.683, 1.715, 11.988], [2.95, 8.216, 5.623], [3.513, 4.62, 12.103], [3.954, 6.67, 9.048], [5.779, 3.392, 12.653], [0.26, 10.255, 11.77], [7.539, 0.433, 5.576], [5.524, 9.154, 5.548], [2.579, 7.052, 11.956], [8.316, 4.594, 7.988], [8.113, 8.818, 12.86], [4.426, 3.384, 8.871], [3.28, 2.201, 12.738], [7.186, 4.683, 9.144], [1.604, 2.526, 10.768], [0.412, 2.685, 6.888], [1.203, 8.597, 7.534], [1.874, 0.763, 8.512], [1.94, 2.366, 6.472], [7.036, 6.202, 9.721], [6.424, 7.163, 10.847], [10.326, 4.081, 6.323], [7.068, 9.426, 6.018], [8.041, 10.284, 8.618], [0.317, 2.795, 8.517], [5.587, 8.368, 10.15], [1.642, 2.345, 12.396], [9.375, 7.399, 7.568], [2.1, 6.208, 7.117], [9.219, 7.242, 5.951], [4.06, 9.236, 6.277], [2.875, 1.327, 7.322], [0.928, 3.454, 13.287], [3.12, 4.274, 8.542], [8.546, 5.795, 5.626], [7.358, 3.301, 12.026], [6.873, 9.845, 12.739], [1.636, 7.568, 6.344], [7.702, 7.599, 11.789], [5.764, 4.244, 8.517], [7.501, 3.811, 10.481], [4.316, 3.215, 11.953], [8.265, 1.59, 6.453], [4.236, 8.227, 9.245], [1.703, 7.824, 10.601], [4.499, 2.977, 10.401], [7.578, 10.295, 10.17], [0.289, 7.352, 5.418], [3.415, 0.221, 6.278], [8.199, 4.231, 13.022], [2.941, 8.774, 10.042], [9.588, 9.929, 8.282], [5.329, 6.503, 11.885], [5.23, 0.689, 11.398], [9.402, 9.675, 12.393], [7.849, 1.303, 8.032], [10.303, 8.498, 8.332], [2.657, 5.803, 8.592], [1.644, 6.28, 9.79], [7.112, 9.356, 7.65], [8.732, 4.411, 6.444], [4.313, 8.902, 7.829], [8.168, 8.371, 5.416], [0.944, 1.664, 9.526], [1.289, 9.009, 11.83], [0.172, 8.174, 9.891], [4.19, 2.051, 7.968], [7.878, 3.098, 5.952], [8.018, 0.954, 17.718], [6.147, 0.72, 18.429], [9.881, 7.78, 18.461], [0.828, 8.206, 20.623], [0.78, 4.108, 24.582], [5.718, 3.367, 19.63], [4.281, 4.108, 24.582], [0.781, 9.357, 24.583], [9.533, 1.699, 22.573], [4.28, 0.844, 20.802], [4.495, 4.649, 17.081], [7.781, 9.356, 24.582], [2.439, 10.13, 16.771], [4.47, 4.797, 19.082], [6.178, 7.22, 20.582], [4.282, 9.357, 24.583], [2.822, 7.438, 20.375], [6.032, 9.674, 22.763], [6.03, 1.701, 22.573], [9.532, 9.674, 22.762], [7.897, 5.824, 20.888], [0.623, 9.36, 16.676], [1.213, 4.434, 19.361], [2.53, 8.206, 24.154], [4.278, 6.916, 24.52], [0.599, 2.786, 20.334], [9.532, 2.957, 24.155], [0.393, 5.623, 20.73], [4.282, 5.542, 23.053], [7.783, 4.107, 24.583], [7.784, 6.915, 24.523], [4.283, 1.667, 24.53], [9.447, 7.208, 20.503], [2.531, 4.426, 22.764], [4.55, 8.394, 20.308], [2.149, 0.611, 18.563], [9.532, 4.421, 22.76], [6.032, 2.956, 24.156], [9.532, 8.206, 24.154], [8.158, 2.371, 19.36], [0.781, 6.915, 24.527], [4.283, 0.295, 23.057], [2.526, 6.952, 22.569], [4.282, 5.843, 20.94], [0.782, 1.666, 24.529], [2.435, 8.544, 18.534], [9.288, 8.029, 16.285], [0.647, 9.382, 18.994], [2.533, 1.704, 22.575], [9.738, 0.4, 18.731], [9.546, 1.475, 20.478], [2.531, 2.958, 24.158], [0.802, 0.299, 20.862], [10.407, 6.66, 15.322], [2.425, 1.554, 20.328], [6.033, 4.424, 22.765], [6.032, 6.95, 22.571], [6.13, 1.577, 20.332], [7.731, 6.884, 16.657], [0.327, 4.295, 17.662], [5.894, 6.261, 18.856], [7.783, 0.292, 23.056], [0.781, 5.544, 23.053], [7.766, 0.531, 21.005], [7.925, 2.456, 16.495], [7.782, 1.665, 24.525], [0.783, 0.294, 23.056], [8.325, 8.118, 14.271], [7.784, 5.541, 23.054], [9.535, 6.949, 22.571], [6.031, 8.207, 24.153], [2.533, 9.678, 22.766], [2.966, 3.309, 19.44], [2.625, 5.928, 18.99], [3.81, 9.761, 13.011], [0.99, 0.864, 12.778], [10.336, 5.794, 12.726], [3.993, 6.344, 14.089], [8.123, 4.723, 18.246], [6.623, 5.833, 14.551], [8.142, 9.787, 16.646], [5.82, 8.622, 17.524], [4.87, 2.36, 16.263], [3.82, 9.075, 15.878], [2.535, 1.27, 15.74], [7.778, 8.315, 20.212], [0.133, 2.453, 15.627], [2.336, 6.511, 16.265]]}, "structure_after_r2SCAN": {"cell_angstrom": [10.5, 10.5, 30.0], "elements": "Si O Si O O O O O O Si O O O O Si Si O Si O Si O O O O Si O Si Si O O Si O O Si Si Si O O O Si O Si O O O Si Si Si Si O O O O O O O O O O O Si Si O O Si O O Si O O O O Hf O O O O O O O O O O O Hf Hf Hf O Hf O O O O O Hf Hf O O Hf O Hf O O O Hf O O O O Hf Hf O O Hf O O O O Hf Hf O O Hf Hf O O Hf O O Hf O O O Hf Hf O O O Hf O Hf O Hf O O O Ra O Ra O Ra Ra O Ra Ra O O O Ra Ra", "tags": "1110101011001010111000011000011000001001101011011110011011100010000111001111212221121112122211122121222212112221222121112112111221111221122122221111111111111111", "positions_angstrom": [[6.825, 0.41, 11.457], [0.044, 0.584, 10.376], [3.884, 6.218, 12.508], [9.895, 1.526, 6.345], [7.785, 1.664, 11.919], [2.95, 8.216, 5.623], [3.67, 4.633, 12.287], [3.954, 6.67, 9.048], [5.863, 3.282, 12.661], [0.271, 10.251, 11.764], [7.539, 0.433, 5.576], [5.524, 9.154, 5.548], [2.656, 7.038, 11.842], [8.316, 4.594, 7.988], [8.139, 8.761, 12.779], [4.426, 3.384, 8.871], [3.345, 2.165, 12.714], [7.179, 4.689, 9.142], [1.739, 2.442, 10.691], [0.412, 2.685, 6.888], [1.203, 8.597, 7.534], [1.874, 0.763, 8.512], [1.94, 2.366, 6.472], [7.005, 6.229, 9.624], [6.438, 7.185, 10.784], [10.326, 4.081, 6.323], [7.068, 9.426, 6.018], [8.041, 10.284, 8.618], [0.317, 2.795, 8.517], [5.543, 8.395, 10.156], [1.721, 2.326, 12.328], [9.375, 7.399, 7.568], [2.1, 6.208, 7.117], [9.219, 7.242, 5.951], [4.06, 9.236, 6.277], [2.875, 1.327, 7.322], [0.997, 3.545, 13.005], [3.12, 4.274, 8.542], [8.546, 5.795, 5.626], [7.423, 3.236, 12.01], [6.883, 9.796, 12.716], [1.636, 7.568, 6.344], [7.773, 7.668, 11.577], [5.764, 4.244, 8.517], [7.511, 3.842, 10.489], [4.382, 3.204, 11.978], [8.265, 1.59, 6.453], [4.209, 8.231, 9.243], [1.701, 7.815, 10.581], [4.518, 3.05, 10.412], [7.597, 10.246, 10.155], [0.289, 7.352, 5.418], [3.415, 0.221, 6.278], [8.29, 4.09, 13.032], [2.896, 8.797, 9.985], [9.588, 9.929, 8.282], [5.408, 6.49, 11.848], [5.303, 0.744, 11.346], [9.402, 9.717, 12.405], [7.849, 1.303, 8.032], [10.303, 8.498, 8.332], [2.657, 5.803, 8.592], [1.619, 6.278, 9.754], [7.112, 9.356, 7.65], [8.732, 4.411, 6.444], [4.313, 8.902, 7.829], [8.168, 8.371, 5.416], [0.949, 1.649, 9.52], [1.256, 8.953, 11.82], [0.163, 8.158, 9.874], [4.19, 2.051, 7.968], [7.878, 3.098, 5.952], [8.063, 0.486, 17.436], [6.203, 0.274, 18.166], [9.957, 7.304, 18.182], [0.871, 7.705, 20.352], [0.849, 3.585, 24.278], [5.819, 2.94, 19.461], [4.35, 3.586, 24.278], [0.85, 8.834, 24.279], [9.602, 1.176, 22.269], [4.354, 0.365, 20.52], [4.776, 4.048, 16.745], [7.85, 8.833, 24.278], [2.188, 10.264, 16.346], [4.533, 4.246, 18.713], [6.228, 6.702, 20.271], [4.351, 8.834, 24.279], [2.88, 6.87, 20.095], [6.101, 9.151, 22.459], [6.099, 1.178, 22.269], [9.601, 9.151, 22.458], [7.963, 5.313, 20.576], [0.693, 8.916, 16.399], [1.267, 3.938, 19.113], [2.599, 7.684, 23.85], [4.347, 6.394, 24.216], [0.677, 2.273, 20.074], [9.601, 2.434, 23.851], [0.557, 5.14, 20.518], [4.351, 5.019, 22.748], [7.852, 3.584, 24.279], [7.853, 6.392, 24.219], [4.352, 1.144, 24.226], [9.51, 6.725, 20.198], [2.6, 3.903, 22.46], [4.59, 7.878, 20.113], [2.205, 0.096, 18.305], [9.601, 3.898, 22.456], [6.101, 2.434, 23.852], [9.601, 7.683, 23.85], [8.257, 1.89, 19.064], [0.85, 6.392, 24.223], [4.352, -0.228, 22.753], [2.595, 6.43, 22.265], [4.347, 5.299, 20.652], [0.851, 1.143, 24.225], [2.536, 7.944, 18.33], [9.24, 7.631, 16.121], [0.79, 8.874, 18.701], [2.602, 1.181, 22.271], [9.808, -0.124, 18.432], [9.624, 0.958, 20.153], [2.6, 2.436, 23.854], [0.896, -0.214, 20.566], [10.343, 6.262, 15.107], [2.503, 1.076, 20.058], [6.102, 3.901, 22.461], [6.101, 6.427, 22.267], [6.204, 1.115, 20.035], [7.702, 6.52, 16.484], [0.27, 4.027, 17.501], [5.844, 5.822, 18.542], [7.852, -0.231, 22.752], [0.85, 5.021, 22.749], [7.836, 0.047, 20.711], [7.833, 1.939, 16.169], [7.85, 1.142, 24.221], [0.852, -0.229, 22.752], [8.393, 7.864, 14.053], [7.853, 5.018, 22.75], [9.604, 6.426, 22.267], [6.1, 7.684, 23.849], [2.602, 9.155, 22.462], [3.024, 2.779, 19.119], [2.716, 5.362, 18.674], [3.826, 9.66, 12.787], [1.053, 0.854, 12.717], [10.229, 5.863, 12.544], [4.028, 6.639, 14.039], [7.996, 4.26, 17.975], [6.472, 5.526, 14.565], [8.05, 9.318, 16.413], [5.557, 8.32, 17.314], [5.032, 1.812, 15.614], [3.899, 9.701, 15.6], [2.002, 1.462, 15.539], [7.843, 7.813, 19.966], [-0.256, 2.787, 15.182], [2.164, 6.237, 16.173]]}, "run_times": ["melt and quench of 2 cells with the learned potential PET-MAD, 64 runs (160 atoms): 1,939 to 7,159 s each on 4 vCPUs (AMD EPYC, Intel Xeon).", "r²SCAN relaxation, 127 runs (160 atoms): 325 to 2,593 s each on 16 vCPUs (AMD EPYC, Intel Xeon).", "HSE06 single point, 4 runs (160 atoms): 514 to 801 s each on 16 vCPUs (AMD EPYC, Intel Xeon)."]}